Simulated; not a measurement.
{"material": "amorphous SiO₂/largely crystalline HfO₂ with an oxide layer of 75% Mo and 25% P", "family": "dipole layers between amorphous silica and largely crystalline hafnia", "design": {"dopant": "Mo", "codopant": "P", "share": 25}, "added_cations_1e14_per_cm2": {"Mo": 5.44, "P": 1.81}, "method": "Learned potentials made this structure. NEP89 quenched the two films, and PET-MAD relaxed them, and then, with every mass set to 25 u, melted the middle of the stack at 5000 K, held it at 3200 K for 4.5 ps, cooled it to 1400 K in 9 ps and then to 100 K, and relaxed it. r²SCAN at 500 eV (PAW, Γ point, dipole correction) then relaxed it for up to 12 steps, towards 0.12 eV/Å. Atoms tagged 0 stayed where the potentials put them, and those tagged 2 moved as one body. The undoped stacks' and crystalline oxides' values were calculated beforehand in the DFT code, with the same PAW files. A threshold shift is the vacuum step of a blank, which is the same stack with a layer of HfO₂, less this stack's. In trials with P alone, no chain of bonds joined the silica to the hafnia in 3 of 16 cells. The shift of such a cell is that of two separate faces with the oxide between them, and not of a bonded gate stack.", "check_against_measurements": "This method missed its check: for six elements, differences between mean shifts were 0.32 V off, where 0.25 was allowed and predicting no change gives 0.44. That supports a large change's direction, and not its size. The other quantities are unchecked. No measured shift was compared for Mo. No measured shift was compared for P.", "limits": "There is no silicon channel, gate metal or fixed charge, and the layer was put at the interface by hand. The potentials have no explicit long-range electrostatics. PET-MAD's energies favour large dipoles more than r²SCAN's do, so it probably exaggerates differences between layers. The slab's free faces can set its gap. The melt's height is fixed by an assumed volume for each oxide, which the added thickness mostly repeats.", "note": "This is one small glass. Its step scatters from glass to glass by 0.6 to 1.2 V, depending on the layer, so only the mean of many is a prediction. A state's shares are as the DFT code divides it among the atoms, and another division would give other shares.", "zero_of_the_shifts": "The blank only adds HfO₂ to HfO₂, which should shift nothing, yet its vacuum step lies 0.26 ± 0.05 V from that of the stack with no layer, for an unknown cause. So the zero of these shifts is unsure by about that much, and those from the blank were mostly more negative than the measured ones. This layer's mean shift is negative from the blank and positive from the stack with no layer, so the calculation doesn't show which way it moves a threshold.", "r2SCAN": {"vacuum_step_hafnia_less_silica_eV": -1.587, "slab_gap_eV": 2.615, "highest_filled_state_shares": {"Si": 0.0, "O": 0.93, "Hf": 0.02, "Mo": 0.01, "P": 0.05}, "lowest_empty_state_shares": {"Si": 0.0, "O": 0.37, "Hf": 0.02, "Mo": 0.6, "P": 0.01}, "threshold_shift_V": 0.114, "largest_force_left_eV_per_angstrom": 0.098, "dopants": {"Mo": {"effective_coordination_number": 3.88, "oxygen_bond_angstrom": 1.79, "share_of_its_oxygens_on_Si": 0.08, "share_of_its_oxygens_on_Hf": 0.46}, "P": {"effective_coordination_number": 3.8, "oxygen_bond_angstrom": 1.54, "share_of_its_oxygens_on_Si": 0.0, "share_of_its_oxygens_on_Hf": 0.5}}, "Si_O_Si_bridges": 47, "oxygens_on_one_Si": 2, "O_O_bonds": 0}, "structure_from_the_learned_potentials": {"cell_angstrom": [10.5, 10.5, 31.0], "elements": "Si Si O O O O O Si O O Si O O O Si O O O Si O O Si Si O O O O Si O O O O Si O Si O Si O Si O O O O O Si O Si Si Si O O Si Si O O O O O O Si O O O O O Si O Si Si O Si O O O O Hf O Hf Hf Hf O O O O O O Hf Hf Hf O O O Hf Hf Hf O O O O O Hf O O O O Hf Hf O O Hf O Hf O O O Hf Hf O O O Hf Hf O O Hf O Hf Hf O Hf O Hf O O O O O O O O O O O O O O O O O O O Mo O O O O P O O O Mo O O P O O O Mo O Mo O Mo O O Mo", "tags": "0001110101000000110010010001101100011110110111111000000001011011000101102221221221121121121221121121222211112222121212121211112221221111111122221111111111111111111111111111111", "positions_angstrom": [[7.484, 8.54, 6.369], [7.099, 0.85, 6.358], [1.597, 6.34, 6.027], [5.801, 0.666, 12.103], [5.694, 4.455, 12.248], [8.413, 0.045, 11.589], [4.735, 9.194, 9.036], [1.475, 7.956, 11.22], [6.748, 2.186, 5.491], [0.438, 0.631, 11.054], [2.865, 2.581, 6.494], [6.34, 3.605, 7.602], [8.898, 7.745, 6.416], [1.711, 3.65, 6.057], [1.023, 4.974, 6.668], [5.766, 0.5, 7.257], [3.081, 5.127, 12.529], [8.279, 4.76, 12.14], [5.43, 6.338, 6.133], [4.28, 2.982, 5.854], [7.286, 2.514, 11.119], [6.027, 9.98, 8.508], [9.657, 0.68, 8.188], [10.045, 2.947, 11.648], [5.428, 6.012, 7.748], [2.886, 7.628, 7.984], [1.308, 4.886, 8.27], [4.148, 4.093, 11.938], [1.549, 6.58, 10.361], [9.919, 5.189, 6.477], [6.689, 0.343, 9.685], [0.402, 5.23, 12.783], [6.574, 5.019, 8.385], [10.076, 2.051, 8.982], [5.82, 3.424, 6.061], [1.705, 2.83, 10.291], [7.083, 0.897, 11.142], [3.907, 2.639, 12.602], [1.836, 5.906, 13.21], [6.456, 7.503, 5.703], [3.785, 1.242, 10.448], [9.999, 5.065, 10.236], [7.07, 8.876, 7.917], [1.869, 7.461, 12.707], [7.003, 4.104, 11.373], [6.692, 4.804, 9.951], [9.844, 4.547, 11.766], [4.252, 1.161, 12.03], [9.779, 10.016, 10.846], [3.097, 2.569, 8.094], [2.08, 8.963, 5.898], [1.762, 10.338, 6.728], [2.645, 7.499, 6.379], [8.332, 1.097, 7.378], [2.472, 10.2, 8.172], [7.482, 9.965, 5.557], [10.321, 6.966, 8.427], [2.543, 8.875, 10.416], [4.007, 6.961, 5.69], [0.573, 5.855, 9.339], [3.561, 0.232, 13.192], [2.395, 1.121, 5.973], [9.454, 9.978, 9.252], [4.011, 3.872, 10.307], [0.201, 0.15, 7.057], [9.241, 6.435, 7.306], [7.943, 5.784, 7.997], [0.287, 2.131, 10.473], [3.154, 8.936, 8.906], [10.475, 8.62, 11.29], [3.18, 2.6, 9.706], [5.884, 4.93, 5.405], [5.575, 4.165, 23.578], [5.577, 7.666, 23.572], [8.102, 0.672, 23.773], [0.195, 7.512, 21.497], [8.1, 7.67, 23.77], [4.318, 0.665, 25.156], [5.294, 0.481, 21.364], [9.568, 4.168, 25.168], [2.848, 7.662, 23.763], [0.873, 8.026, 16.982], [4.224, 5.96, 21.618], [0.328, 0.678, 23.574], [9.469, 2.486, 21.788], [6.738, 5.964, 21.895], [4.32, 4.163, 25.161], [4.634, 8.844, 17.903], [2.734, 9.286, 20.23], [5.608, 2.417, 25.536], [6.711, 9.37, 21.806], [0.324, 4.166, 23.585], [9.568, 7.669, 25.157], [8.025, 6.022, 20.169], [0.196, 4.1, 21.467], [3.169, 2.411, 25.59], [4.025, 4.204, 19.898], [1.522, 5.867, 21.894], [0.36, 9.42, 25.519], [0.59, 2.002, 19.531], [1.737, 9.416, 24.052], [0.326, 7.664, 23.574], [2.852, 0.669, 23.765], [3.17, 9.413, 25.577], [6.972, 4.164, 20.092], [8.006, 2.361, 20.404], [5.414, 4.143, 21.415], [1.52, 7.59, 20.006], [8.419, 5.924, 25.589], [9.572, 0.67, 25.159], [5.579, 0.676, 23.576], [1.732, 2.416, 24.064], [9.49, 5.746, 21.544], [5.608, 9.417, 25.523], [4.225, 2.246, 21.21], [6.984, 5.918, 24.061], [0.374, 0.869, 21.438], [8.1, 4.169, 23.782], [8.958, 9.225, 18.065], [3.17, 5.918, 25.587], [5.377, 7.633, 21.418], [6.987, 9.42, 24.06], [1.159, 9.393, 21.836], [1.878, 9.387, 14.942], [7.8, 9.47, 19.893], [3.174, 2.183, 18.417], [4.317, 7.663, 25.151], [1.732, 5.913, 24.064], [8.421, 9.419, 25.588], [2.809, 5.895, 20.134], [0.359, 5.92, 25.535], [6.984, 2.42, 24.066], [9.062, 7.938, 20.501], [2.636, 9.61, 18.078], [5.282, 5.672, 14.744], [9.552, 3.954, 19.637], [4.029, 7.576, 19.55], [7.796, 10.079, 15.573], [4.585, 10.086, 19.574], [8.8, 1.977, 18.524], [8.42, 2.418, 25.595], [5.608, 5.917, 25.528], [0.36, 2.415, 25.538], [2.849, 4.165, 23.779], [2.158, 5.65, 17.998], [2.033, 5.89, 14.825], [8.607, 7.406, 15.99], [5.215, 4.899, 17.349], [6.119, 7.571, 16.815], [9.211, 0.172, 20.655], [6.772, 0.805, 20.03], [7.77, 8.94, 16.797], [6.615, 2.426, 21.982], [2.288, 0.715, 20.509], [4.055, 9.232, 21.809], [6.546, 9.606, 18.06], [10.092, 2.824, 18.572], [4.972, 1.888, 15.085], [6.684, 7.561, 19.84], [1.549, 2.562, 21.988], [6.088, 5.781, 16.214], [0.228, 3.292, 17.352], [4.642, 9.823, 16.036], [8.989, 6.034, 16.694], [1.638, 4.185, 20.0], [3.426, 7.442, 16.656], [2.526, 1.096, 16.057], [1.878, 6.596, 16.568], [10.483, 0.194, 16.57], [3.906, 0.602, 15.031], [7.9, 5.07, 16.081], [2.733, 2.595, 19.959], [10.391, 5.713, 16.335], [8.631, 6.175, 18.18], [1.466, 9.909, 16.528]]}, "structure_after_r2SCAN": {"cell_angstrom": [10.5, 10.5, 31.0], "elements": "Si Si O O O O O Si O O Si O O O Si O O O Si O O Si Si O O O O Si O O O O Si O Si O Si O Si O O O O O Si O Si Si Si O O Si Si O O O O O O Si O O O O O Si O Si Si O Si O O O O Hf O Hf Hf Hf O O O O O O Hf Hf Hf O O O Hf Hf Hf O O O O O Hf O O O O Hf Hf O O Hf O Hf O O O Hf Hf O O O Hf Hf O O Hf O Hf Hf O Hf O Hf O O O O O O O O O O O O O O O O O O O Mo O O O O P O O O Mo O O P O O O Mo O Mo O Mo O O Mo", "tags": "0001110101000000110010010001101100011110110111111000000001011011000101102221221221121121121221121121222211112222121212121211112221221111111122221111111111111111111111111111111", "positions_angstrom": [[7.484, 8.54, 6.369], [7.099, 0.85, 6.358], [1.597, 6.34, 6.027], [5.748, 0.55, 12.089], [5.618, 4.46, 12.262], [8.391, 0.023, 11.597], [4.735, 9.194, 9.036], [1.461, 7.926, 11.217], [6.748, 2.186, 5.491], [0.421, 0.62, 11.066], [2.865, 2.581, 6.494], [6.34, 3.605, 7.602], [8.898, 7.745, 6.416], [1.711, 3.65, 6.057], [1.023, 4.974, 6.668], [5.766, 0.5, 7.257], [2.95, 4.991, 12.515], [8.198, 4.745, 12.1], [5.43, 6.338, 6.133], [4.28, 2.982, 5.854], [7.176, 2.481, 11.166], [6.027, 9.98, 8.508], [9.657, 0.68, 8.188], [9.978, 2.926, 11.609], [5.428, 6.012, 7.748], [2.886, 7.628, 7.984], [1.308, 4.886, 8.27], [4.093, 4.024, 11.953], [1.508, 6.542, 10.37], [9.919, 5.189, 6.477], [6.689, 0.341, 9.682], [0.275, 5.248, 12.674], [6.574, 5.019, 8.385], [10.076, 2.051, 8.982], [5.82, 3.424, 6.061], [1.694, 2.81, 10.31], [7.044, 0.857, 11.16], [3.922, 2.55, 12.606], [1.719, 5.828, 13.136], [6.456, 7.503, 5.703], [3.761, 1.201, 10.411], [9.93, 5.027, 10.161], [7.07, 8.876, 7.917], [1.872, 7.391, 12.692], [6.913, 4.078, 11.373], [6.639, 4.779, 9.948], [9.74, 4.52, 11.687], [4.213, 1.077, 11.987], [9.766, 10.004, 10.855], [3.097, 2.569, 8.094], [2.08, 8.963, 5.898], [1.762, 10.338, 6.728], [2.645, 7.499, 6.379], [8.332, 1.097, 7.378], [2.472, 10.2, 8.172], [7.482, 9.965, 5.557], [10.321, 6.966, 8.427], [2.536, 8.837, 10.413], [4.007, 6.961, 5.69], [0.544, 5.834, 9.329], [3.421, 0.125, 13.066], [2.395, 1.121, 5.973], [9.451, 9.984, 9.259], [3.997, 3.823, 10.321], [0.201, 0.15, 7.057], [9.241, 6.435, 7.306], [7.943, 5.784, 7.997], [0.272, 2.115, 10.472], [3.154, 8.936, 8.906], [10.469, 8.606, 11.292], [3.16, 2.574, 9.698], [5.884, 4.93, 5.405], [4.765, 4.032, 23.381], [4.767, 7.532, 23.374], [7.293, 0.538, 23.575], [-0.596, 7.39, 21.294], [7.29, 7.536, 23.572], [3.508, 0.532, 24.958], [4.529, 0.355, 21.194], [8.758, 4.034, 24.97], [2.038, 7.529, 23.565], [0.432, 7.927, 16.741], [3.449, 5.818, 21.465], [-0.482, 0.545, 23.377], [8.688, 2.346, 21.606], [5.963, 5.869, 21.677], [3.51, 4.03, 24.964], [4.102, 8.598, 17.813], [1.997, 9.137, 19.998], [4.798, 2.284, 25.338], [5.93, 9.228, 21.617], [-0.486, 4.032, 23.387], [8.759, 7.535, 24.959], [7.23, 5.924, 19.955], [-0.601, 3.957, 21.268], [2.359, 2.278, 25.393], [3.233, 4.057, 19.727], [0.716, 5.738, 21.709], [-0.45, 9.286, 25.321], [-0.169, 1.84, 19.332], [0.927, 9.282, 23.854], [-0.484, 7.531, 23.376], [2.042, 0.535, 23.568], [2.36, 9.28, 25.379], [6.196, 4.052, 19.91], [7.234, 2.248, 20.215], [4.632, 4.014, 21.221], [0.738, 7.459, 19.807], [7.609, 5.79, 25.392], [8.762, 0.536, 24.962], [4.769, 0.542, 23.379], [0.923, 2.282, 23.867], [8.71, 5.603, 21.285], [4.798, 9.283, 25.326], [3.436, 2.103, 21.017], [6.175, 5.784, 23.863], [-0.384, 0.715, 21.236], [7.29, 4.035, 23.584], [8.374, 9.131, 17.98], [2.36, 5.785, 25.39], [4.585, 7.519, 21.221], [6.177, 9.286, 23.862], [0.378, 9.258, 21.631], [1.213, 9.329, 14.65], [7.038, 9.379, 19.706], [2.366, 2.08, 18.224], [3.507, 7.529, 24.953], [0.922, 5.779, 23.866], [7.611, 9.285, 25.39], [2.031, 5.752, 19.993], [-0.451, 5.787, 25.338], [6.174, 2.286, 23.869], [8.218, 7.808, 20.379], [2.121, 9.462, 17.853], [4.682, 5.377, 14.721], [8.769, 3.758, 19.429], [3.261, 7.406, 19.43], [7.346, 9.988, 15.434], [3.946, 9.856, 19.44], [8.032, 1.767, 18.34], [7.611, 2.284, 25.397], [4.798, 5.783, 25.33], [-0.45, 2.282, 25.34], [2.039, 4.031, 23.581], [1.563, 5.488, 17.88], [1.707, 5.714, 14.758], [8.188, 7.356, 15.85], [4.85, 4.765, 17.349], [5.65, 7.435, 16.597], [8.445, 0.045, 20.493], [6.007, 0.692, 19.867], [7.263, 8.841, 16.646], [5.83, 2.306, 21.786], [1.552, 0.565, 20.284], [3.247, 9.103, 21.632], [5.948, 9.52, 17.838], [9.308, 2.634, 18.368], [4.788, 1.622, 15.16], [5.856, 7.458, 19.556], [0.772, 2.419, 21.777], [5.596, 5.624, 16.106], [-0.582, 3.115, 17.142], [4.104, 9.538, 15.873], [8.48, 5.959, 16.53], [0.845, 4.048, 19.811], [2.965, 7.23, 16.599], [2.157, 0.96, 15.826], [1.38, 6.447, 16.443], [10.03, 0.101, 16.465], [3.619, 0.448, 14.926], [7.42, 5.022, 15.834], [1.944, 2.462, 19.777], [9.89, 5.606, 16.23], [8.023, 6.06, 17.998], [1.011, 9.839, 16.268]]}, "run_times": ["melt and quench of 2 cells with the learned potential PET-MAD, 64 runs (175 atoms): 2,249 to 5,786 s each on 4 vCPUs (AMD EPYC, Intel Xeon).", "r²SCAN relaxation, 127 runs (175 atoms): 171 to 1,363 s each on 16 vCPUs (AMD EPYC, Intel Xeon).", "HSE06 single point, 3 runs (175 atoms): 626 to 751 s each on 16 vCPUs (AMD EPYC).", "r²SCAN relaxation (175 atoms): 1,046 s on 16 vCPUs (Intel Xeon)."]}